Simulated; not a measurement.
{"formula": "KAlSiO4", "space_group": "P6_3", "property": "lattice thermal conductivity", "of": {"temperature_K": 300}, "method": {"name": "harmonic phonons by finite displacements in r²SCAN", "program": "Our DFT code for the forces and phonopy 4.13 for the interpolation, with our own scripts for the force constants and sums", "known_error": "In our tests of r²SCAN, 11 of 136 crystals with a measured structure had an imaginary mode, and in 7 crystals whose lowest mode was at 20i to 73i cm⁻¹, VASP's lay within 9 cm⁻¹ of it."}, "notes": ["The remaining notes are on the crystal's structure and ground state.", "The gap in r²SCAN is typically 20 to 30% too narrow, by our tests."], "structure": {"cell": {"a": 5.147, "c": 8.777}, "sites": [["K", "2a", 0, 0, 0], ["Al", "2b", "1/3", "2/3", 0.1929], ["Si", "2b", "1/3", "2/3", 0.8108], ["O", "2b", "1/3", "2/3", 0.9951], ["O", "6c", 0.0149, 0.6239, 0.7527]], "relaxed_in": "r²SCAN", "starting_structure": "a calculated one from the Materials Project"}, "values": {"conductivity_W_per_m_K": null}, "ground_state": {"method": "r²SCAN", "program": "our DFT code", "energy_above_hull_meV_per_atom": 0, "magnetic_order": "none"}, "notes_on_the_results": {"notes": ["No conductivity was calculated, since the Boltzmann equation needs every phonon to be real.", "There are imaginary modes at 1 of the 4 wavevectors that were calculated. The lowest calculated mode is 25i cm⁻¹ at M. It has 85% of its kinetic energy on O. O moves furthest. So the crystal would distort at 0 K, unless zero-point motion prevents it. Heat can make such a structure stable, which harmonic phonons can't show. The interpolation between the waves goes down to 38i cm⁻¹, which may be its own error."]}, "run_times": {"this_property": ["Our DFT code, r²SCAN single point (14 atoms, 144 k-points): 14 s on 4 vCPUs (AMD EPYC).", "Our DFT code, r²SCAN single point, 63 runs: from 6 s (14 atoms, 144 k-points) to 21 s (28 atoms, 72 k-points) on 16 vCPUs (AMD EPYC), summing to 14 min.", "Our DFT code, r²SCAN DFPT permittivity and Born charges with their ground state (14 atoms, 75 k-points, further k-points of its own for the field's response): 11 s on 16 vCPUs (AMD EPYC).", "phonopy, phonon spectrum and thermal properties from given force constants (14 atoms): 5 s on 4 vCPUs (AMD EPYC).", "phonopy, phonon density of states from given force constants (14 atoms): 3 s on 4 vCPUs (AMD EPYC).", "Together these used 3.8 vCPU-hours."]}}